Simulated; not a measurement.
{"formula": "Sc5HfNi6", "space_group": "Immm", "property": "electric field gradients and quadrupole couplings", "method": {"name": "r²SCAN", "program": "our DFT code", "known_error": "In our tests on 74 crystals, 83 quadrupole couplings of various elements lay typically 10% from the measured ones, and within 25% four times in five, though small ones can be far off."}, "notes": ["The gradients are for atoms at rest. Vzz is the tensor's principal value of largest size. A coupling is the size of eQVzz/h, for the isotope's tabulated quadrupole moment Q (Stone, IAEA, INDC(NDS)-0833, 2021). A site's number counts its element's sites in the structure's order.", "Spin–orbit coupling is left out, which can move the gradients at and beside Hf. In our tests it moved some heavy elements' by next to nothing, and Bi's in Bi₂Se₃ by over half."], "caution": "Some of these results are doubtful; see the notes after them.", "structure": {"cell": {"a": 4.453, "b": 6.306, "c": 13.386}, "sites": [["Sc", "2a", 0, 0, 0], ["Sc", "4i", 0, 0, 0.3299], ["Sc", "4j", 0.5, 0, 0.1655], ["Hf", "2d", 0.5, 0, 0.5], ["Ni", "4h", 0, 0.2363, 0.5], ["Ni", "8l", 0, 0.2565, 0.1618]], "relaxed_in": "r²SCAN", "starting_structure": "a calculated one from the Alexandria database"}, "values": {"sites": {"Sc1": {"Vzz_1e21_V_per_m2": -0.83, "asymmetry": 0.83, "Vzz_axis": "along b", "isotope": "45Sc", "quadrupole_coupling_size_MHz": 4.42, "highest_NQR_line_MHz": 0.878}, "Sc2": {"Vzz_1e21_V_per_m2": 0.46, "asymmetry": 0.54, "Vzz_axis": "along b", "isotope": "45Sc", "quadrupole_coupling_size_MHz": 2.44, "highest_NQR_line_MHz": 0.506}, "Sc3": {"Vzz_1e21_V_per_m2": -0.08, "asymmetry": 0.59, "Vzz_axis": "along b", "isotope": "45Sc", "quadrupole_coupling_size_MHz": 0.4, "highest_NQR_line_MHz": 0.083}, "Hf": {"Vzz_1e21_V_per_m2": 1.3, "asymmetry": 0.19, "isotope": "177Hf", "quadrupole_coupling_size_MHz": 106, "highest_NQR_line_MHz": 22.6}, "Ni1": {"Vzz_1e21_V_per_m2": null}, "Ni2": {"Vzz_1e21_V_per_m2": 0.4, "asymmetry": 0.57, "isotope": "61Ni", "quadrupole_coupling_size_MHz": 1.55, "highest_NQR_line_MHz": 0.816}}}, "ground_state": {"method": "r²SCAN", "program": "our DFT code", "energy_above_hull_meV_per_atom": 9, "magnetic_order": "none"}, "notes_on_the_results": {"notes": ["In 10²¹ V/m², Vzz comes out as +0.37 (asymmetry 0.40) at Ni1. That isn't given as a value, since it changes much with the k-points.", "The gradient at Ni2 is less sure than the known error says. In our repeats of gradients over 0.3 × 10²¹ V/m² that passed our other checks, our DFT code's and VASP's sizes differed by over a quarter at 17 of 48 sites of Ni and 12 of 44 of Ir, against 4% of all others.", "At Hf and Ni2, a coarser mesh of k-points may change the gradient by up to a quarter, or by 0.04 × 10²¹ V/m² where it is small.", "Where the asymmetry is near 1, Vzz's sign and axis say little."]}, "run_times": {"this_property": ["Our DFT code, r²SCAN single point with electric field gradients, 2 runs (12 atoms): 17 s (480 k-points) and 21 s (960 k-points) on 16 vCPUs (AMD EPYC)."]}}